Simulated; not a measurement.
{"material": "amorphous Si₅₅La₃₆Mg₉ oxide", "nominal_atomic_percent": {"La": 13.19, "Mg": 3.3, "O": 63.37, "Si": 20.15}, "how_its_cells_were_made": "The learned potential PET-MAD-S 1.6 cooled 6 melts of about 99 atoms (starting temperature 3800 to 4300 K) at 84 to 94 K/ps, with its pressure corrected to DFT's, to 45% of their starting temperature, and then to 300 K in a few ps. VASP, in r²SCAN+rVV10 without spin, then relaxed each glass's atoms and volume at 0 K. Springs kept the hot anions from pairing. So fast a quench leaves more disorder than a real glass has, and the composition may really crystallise or unmix.", "cell": "Number 6 of 6. One cell's values scatter about the glass's.", "atoms_in_the_cell": {"La": 12, "Mg": 4, "O": 62, "Si": 20}, "structure": {"method": "A learned potential's quench, last relaxed in r²SCAN+rVV10 by our DFT code.", "cubic_cell_side_angstrom": 11.137, "positions_angstrom": {"La": [[8.16, 2.63, 1.43], [0.54, 2.11, 7.51], [5.42, 0.69, 6.69], [7.89, 5.9, 3.51], [1.84, 9.43, 7.86], [4.39, 8.04, 4.72], [4.96, 8.48, 9.6], [4.33, 0.96, 2.01], [1.99, 4.84, 9.85], [10.44, 5.87, 6.87], [0.43, 10.56, 2.61], [3.59, 4.07, 5.28]], "Mg": [[6.78, 0.82, 10.06], [11.04, 4.05, 4.19], [2.01, 7.23, 2.1], [8.02, 10.9, 4.23]], "O": [[0.95, 11.07, 5.83], [2.78, 9.1, 9.99], [7.58, 0.52, 8.32], [3.47, 10.25, 5.64], [4.82, 9.59, 2.43], [2.83, 6.52, 5.59], [7.56, 3.52, 3.66], [10.9, 4.21, 8.63], [9.18, 2.95, 10.46], [4.03, 4.11, 10.55], [0.67, 0.79, 0.74], [7.56, 1.33, 5.36], [7.89, 0.39, 0.35], [9.24, 0.59, 2.52], [0.96, 0.14, 9.18], [8.33, 9.28, 7.19], [1.7, 9.06, 1.28], [9.75, 9.7, 0.91], [1.76, 3.96, 3.78], [5.23, 10.74, 10.4], [7.76, 5.73, 1.11], [3.22, 5.83, 2.7], [4.98, 1.9, 9.21], [6.37, 7.57, 6.39], [3.62, 11.1, 8.27], [11.04, 8.81, 6.65], [0.18, 6.36, 2.05], [2.4, 0.45, 3.6], [6.27, 5.29, 7.73], [3.76, 3.17, 2.41], [5.84, 9.62, 7.83], [9.32, 9.98, 9.46], [10.62, 5.11, 10.99], [6.49, 9.93, 5.33], [3.75, 7.61, 7.75], [6.26, 7.63, 3.3], [7.51, 9.84, 2.43], [1.34, 2.55, 9.78], [0.88, 8.2, 3.62], [2.17, 6.87, 0.04], [6.63, 6.54, 9.97], [9.86, 10.29, 4.61], [3.02, 0.88, 10.82], [6.59, 3.85, 9.83], [8.85, 7.69, 10.69], [9.31, 7.7, 3.12], [11.04, 3.7, 6.07], [6.43, 1.3, 3.02], [8.66, 5.22, 9.06], [5.84, 2.21, 0.41], [1.34, 6.71, 7.93], [3.12, 4.85, 7.58], [2.8, 1.71, 6.02], [1.51, 4.29, 1.21], [5.6, 5.56, 5.13], [5.37, 2.57, 5.13], [10.6, 5.97, 4.51], [10.15, 4.01, 2.34], [0.21, 8.51, 10.24], [6.49, 8.18, 0.71], [9.98, 0.09, 7.16], [8.17, 5.76, 5.97]], "Si": [[11.11, 4.88, 1.39], [6.62, 5.95, 6.3], [2.64, 4.32, 2.45], [10.64, 10.2, 5.98], [2.47, 0.33, 5.21], [1.71, 8.4, 10.96], [8.76, 10.61, 8.08], [9.81, 4.25, 9.82], [1.36, 1.07, 10.46], [6.76, 2.27, 4.32], [6.81, 9.1, 6.67], [9.84, 8.96, 10.58], [7.04, 5.2, 9.13], [10.77, 7.19, 3.44], [7.53, 6.98, 0.18], [8.57, 10.69, 1.49], [4.1, 0.51, 9.67], [6.22, 8.84, 2.23], [2.78, 6.41, 7.21], [5.23, 3.13, 10.37]]}}, "density": {"method": "The volume that VASP's r²SCAN+rVV10 gave after the learned potential's quench.", "known_error": "It was 4% from the measured density (root mean square) in 45 oxide glasses and dense films.", "g_per_cm3": 3.99}, "thermal_conductivity": {"method": "Calculated by the harmonic theory of Allen and Feldman, in r²SCAN+rVV10 without spin, by our plane-wave PAW DFT code. That relaxed the cell's atoms again at its volume, to 0.003 eV/Å, and found its force constants by perturbation theory, at 500 eV and Γ. They were interpolated to 4×4×4 wavevectors, with the long-ranged forces of the Born charges. A mode's diffusivity sums its couplings to the others by the heat flux, and we gave that sum's delta function a Gaussian's standard deviation of 1.3 meV, which is four spacings of the lower half of the modes. The modes have Bose–Einstein statistics, and the structure is frozen at every temperature. Anharmonicity, the long free paths of sound waves, any electrons' heat and a film's interfaces are left out.", "known_error": "It usually reads low, and it failed its check on films. For about 55 bulk oxide glasses at room temperature, it gave a median 0.8 of the measured value, and 0.65 to 1.1 for eight in ten. About a quarter of those were measured as diffusivities, which we multiplied by our own heat capacities. For 19 oxide and nitride films the median was 0.8 too, but that range was 0.5 to 1.6, and it predicted the changes between one laboratory's films no better than assuming none. In–Zn and In–Ga–Zn oxides read 0.45 to 0.75, and no oxide of Hf or Zr could be checked. Other temperatures are nearly unchecked, and the cold values can be much lower still, as Si₃N₄'s was at 100 K.", "cautions": ["Some of these results are doubtful; see the notes after them."], "at_300_k_w_per_m_k": 0.631, "along_x_y_and_z_at_300_k_w_per_m_k": [0.61, 0.615, 0.667], "by_temperature_w_per_m_k": {"100 K": 0.359, "150 K": 0.467, "200 K": 0.54, "250 K": 0.592, "300 K": 0.631, "400 K": 0.682, "500 K": 0.715, "600 K": 0.735}, "notes_on_the_results": {"cautions": ["In this cell, some interpolated modes away from Γ are imaginary, and are left out."]}}, "dielectric_response": {"method": "Perturbation theory in r²SCAN+rVV10 by our DFT code, on a shifted 2×2×2 mesh, with the ions' part from the harmonic modes at Γ. One soft mode can dominate that part in a cell.", "known_error": "These weren't themselves checked against measurements. In 356 oxide cells both constants were a median 2% above those of a method in VASP, whose static constant erred by about 25% against measured oxides. That one was 1.6 to 1.8 times too high for five of nine films with much La or Zr, and only 0.4 to 0.6 of the four highest measured constants, those of Nb₂O₅, SrTa₂O₆, LaLuO₃ and a bismuth borate.", "electronic_dielectric_constant": 2.98, "static_dielectric_constant": 11.1, "mean_born_charges_e": {"La": 3.97, "Mg": 2.02, "O": -1.92, "Si": 3.17}}, "run_times": ["r²SCAN+rVV10 relaxation, perturbation theory with a field and Allen–Feldman sums in our DFT code (98 atoms): 425 s on 16 vCPUs (AMD EPYC)."]}